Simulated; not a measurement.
{"formula": "C3H7N3O4S", "space_group": "P2_1/c", "property": "relaxed structure and formation energy", "method": {"name": "r²SCAN+rVV10", "program": "dft", "known_error": "On molecular and organic crystals with hydrogen in our tests, none with a Hubbard U, it put 14 formation energies 0.1 eV per atom below their measured enthalpies, and made volumes 5% too small, on average. Its competing phases and elements may have used any of our builds. Put on one zero, their energies agreed within 0.13 meV per atom in nine of ten, but about one magnetic run in fifty ended in another state."}, "notes": ["The hull is built from a list of measured and predicted phases of these elements, in the same method. Most of those were relaxed by a learned potential and then loosely by DFT, which in a few left the potential's cell as it was.", "The formation energy leaves out zero-point energy, which matters with so much hydrogen, and in our tests those of compounds rich in N–H bonds lay 0.06 to 0.19 eV per atom below their measured enthalpies.", "The cohesive energy is relative to free atoms, and not to free molecules.", "An organic compound can lie far above the hull and still keep, since its bonds change only over high barriers.", "The groups are judged by their atoms' distances, and leave out bonds to metals.", "A label such as C1 counts that element's sites, in the structure's order.", "The formation energy is relative to graphite, H₂ molecules, O₂ molecules, N₂ molecules and orthorhombic S₈.", "Our list of phases has no other structure of this formula, so none was compared.", "In a crystal of molecules, the gap in r²SCAN+rVV10 was typically 35 to 45% narrower than by G₀W₀ in our tests."], "values": {"formation_energy_eV_per_atom": -0.487, "energy_above_hull_meV_per_atom": 248, "cohesive_energy_eV_per_atom": 4.28, "band_gap_eV": 5.22, "gap_is_direct": true, "least_direct_gap_eV": 5.22, "density_g_per_cm3": 1.85, "volume_Å3_per_atom": 9.04, "magnetic_order": "none", "covalent_groups_of_non_metals_per_formula_unit": {"C3H7N3O4S": 1}, "dimensions_of_bonding": 0, "is_polar": false, "nearest_neighbours_Å": {"H–N": 1.01, "C–H": 1.08, "C–N": 1.32, "O–N": 1.4, "O–S": 1.45}, "neighbours": {"C1 and C3": "2 H at 1.08 to 1.09 Å (109 to 110° apart), 1 N at 1.46 to 1.47 Å and 1 C at 1.54 Å (N–C–C 102 to 103°)", "C2": "3 N (2 at 1.32 and 1 at 1.35 Å)", "H1 and H4": "1 N at 1.02 to 1.03 Å, facing 1 O at 1.75 to 1.91 Å (N–H···O 169 to 176°)", "H2, H3, H5 and H7": "1 C at 1.08 to 1.09 Å", "H6": "1 N at 1.01 Å, facing 1 O at 2.02 Å (N–H···O 149°)", "O1": "1 N at 1.40 Å and 1 S at 1.67 Å (N–O–S 109°)", "O2, O3 and O4": "1 S at 1.45 Å", "N1": "1 H at 1.03 Å, 1 C at 1.35 Å and 1 O at 1.40 Å (C–N–O 113°)", "N2 and N3": "1 H at 1.01 to 1.02 Å and 2 C at 1.32 to 1.47 Å (C–N–C 110°)", "S": "4 O (3 at 1.45 and 1 at 1.67 Å)"}, "lowest_mixture_of_other_formulas": [{"formula": "(NH4)2SO4", "space_group": "Pna2_1", "share_of_atoms": 0.625, "formation_energy_eV_per_atom": -0.92, "structure_is_from": "the Materials Project"}, {"formula": "C3H3O3N3", "space_group": "C2/c", "share_of_atoms": 0.222, "formation_energy_eV_per_atom": -0.711, "structure_is_from": "the Materials Project"}, {"formula": "C", "share_of_atoms": 0.111}, {"formula": "N2", "space_group": "P4_2/mnm", "share_of_atoms": 0.028, "formation_energy_eV_per_atom": -0.047, "structure_is_from": "the Materials Project"}, {"formula": "S", "share_of_atoms": 0.014}], "energy_above_that_mixture_meV_per_atom": 248}, "measured": ["Measured at 130 K: a = 5.459 Å, b = 12.051 Å, c = 10.763 Å and β = 107.30° (The Journal of Organic Chemistry, 2003; COD 4022442). The relaxed volume is 3.7% smaller. In the measured cell, the relaxed fractional coordinates put every atom but H within 0.12 Å of its measured place, and every H within 0.28 Å. A measured place of H is often rough, above all where it was found with X-rays, which hardly see H and put it too near the atom that it is bonded to.", "Measured: volume 9.39 Å³/atom (130 K, diffraction)."], "structure": {"cell": {"a": 5.437, "b": 12.007, "c": 10.5, "beta": 108.24}, "sites": [["C", "4e", 0.028, 0.0146, 0.308], ["C", "4e", 0.028, 0.6077, 0.641], ["C", "4e", 0.2696, 0.0339, 0.2638], ["H", "4e", 0.1015, 0.736, 0.5286], ["H", "4e", 0.0799, 0.5018, 0.915], ["H", "4e", 0.1088, 0.5837, 0.2193], ["H", "4e", 0.2192, 0.1354, 0.7469], ["H", "4e", 0.2935, 0.1203, 0.2398], ["H", "4e", 0.3318, 0.5448, 0.586], ["H", "4e", 0.4457, 0.0053, 0.34], ["O", "4e", 0.2309, 0.2388, 0.4294], ["O", "4e", 0.331, 0.6786, 0.9912], ["O", "4e", 0.427, 0.6301, 0.4418], ["O", "4e", 0.4482, 0.2151, 0.6747], ["N", "4e", 0.0417, 0.1904, 0.9503], ["N", "4e", 0.0873, 0.0851, 0.7683], ["N", "4e", 0.2149, 0.5361, 0.6439], ["S", "4e", 0.4938, 0.7472, 0.4435]], "relaxed_in": "r²SCAN+rVV10", "before_relaxation": {"source": "a measured one from the Crystallography Open Database", "space_group": "P2_1/c", "cell": {"a": 5.459, "b": 12.051, "c": 10.763, "beta": 107.3}, "sites": [["C", "4e", 0.0172, 0.0129, 0.3051], ["C", "4e", 0.0227, 0.6087, 0.6424], ["C", "4e", 0.2508, 0.0368, 0.2571], ["H", "4e", 0.0657, 0.7262, 0.5367], ["H", "4e", 0.0671, 0.5016, 0.8971], ["H", "4e", 0.1069, 0.5724, 0.2139], ["H", "4e", 0.1974, 0.127, 0.7514], ["H", "4e", 0.2487, 0.1081, 0.2287], ["H", "4e", 0.3006, 0.5399, 0.5956], ["H", "4e", 0.415, 0.018, 0.323], ["O", "4e", 0.2371, 0.2388, 0.4274], ["O", "4e", 0.3316, 0.6798, 0.9941], ["O", "4e", 0.431, 0.631, 0.4457], ["O", "4e", 0.4388, 0.2142, 0.6646], ["N", "4e", 0.0452, 0.1905, 0.9478], ["N", "4e", 0.095, 0.0865, 0.7699], ["N", "4e", 0.2097, 0.5383, 0.6457], ["S", "4e", 0.4975, 0.7474, 0.4487]]}}, "notes_on_the_results": {"notes": ["DFT reaches this structure both by itself and after a learned potential has taken the relaxation's first steps. No distortion of lower symmetry was looked for, except any that an order of spins or orbitals brings, so the crystal may be unstable against one.", "The strongest bonds, judged by their lengths, form separate C₃H₇O₄N₃S groups, and the shortest contact between those is H–O at 1.75 Å. Between atoms other than H it is O–N at 2.78 Å.", "The relaxed crystal is itself among the listed phases, and the Materials Project or the COD lists a sample in its space group.", "No moments survive from a start with parallel spins.", "The band gap is direct, at the zone-boundary point k = (0.5, 0, 0). Here k is in the reciprocal axes of the conventional cell."]}, "run_times": {"relaxation_and_ground_state": ["The learned potential PET-MAD, first guess at the structure, which DFT may not use (72 atoms): 37 s on 4 vCPUs (AMD EPYC).", "r²SCAN+rVV10 single point, 2 runs (72 atoms, 20 k-points, spin-polarised): 11 to 26 s each on 16 vCPUs.", "r²SCAN+rVV10 relaxation, 4 runs (72 atoms): from 17 s (12 k-points, 9 steps) to 53 s (12 k-points, 13 steps) on 16 vCPUs, summing to 2.5 min.", "r²SCAN+rVV10 single point with band energies, 3 runs (72 atoms, 20 k-points): from 14 s (bands at 33 k-points) to 38 s (bands at 67 k-points) on 16 vCPUs, summing to 76 s.", "Together these used 72 vCPU-minutes."]}}